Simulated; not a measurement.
{"formula": "Cd4Al6O12Te", "space_group": "I-43m", "property": "surface energy and band edges", "of": {"face": "(1 1 0)", "terminations": ["Cd2O2Te, with 2 Al at 1.59 Å beneath it as cut", "2 Al, with 3 O at 0.19 Å beneath it as cut"]}, "method": {"name": "r²SCAN on a slab", "program": "dft"}, "notes": ["The cut breaks 3.5 Al–O (1.76 Å), 3.5 Cd–O (2.21 Å) and 1.8 Cd–Te (2.80 Å) bonds per nm², for the two new faces together.", "The slab's two sides differ, so its energy and stress are their means, and any pair of numbers is in the order of the terminations.", "The slab is bare and stoichiometric. A learned potential (PET-OMat) chose its cut.", "The values leave out spin–orbit coupling.", "The remaining notes are on the crystal's structure and ground state.", "The gap in r²SCAN is typically 20 to 30% too narrow, by our tests.", "With spin–orbit coupling a gap in r²SCAN is usually too narrow, so it needn't be nearer the real one than the gap without."], "caution": "Some of these results are doubtful; see the notes after them.", "values": {"mean_surface_energy_J_per_m2": null, "ionisation_energy_eV": null, "electron_affinity_eV": null}, "structure": {"cell": {"a": 8.977}, "sites": [["Cd", "8c", 0.1799, 0.1799, 0.1799], ["Al", "12d", 0.25, 0.5, 0], ["O", "24g", 0.1436, 0.1436, 0.4207], ["Te", "2a", 0, 0, 0]], "relaxed_in": "r²SCAN", "starting_structure": "a calculated one from the Materials Project", "slab": {"atoms": 69, "thickness_A": 19.0, "surface_cell": {"a": 7.77, "b": 7.77, "gamma": 109.5}}}, "ground_state": {"method": "r²SCAN", "program": "dft", "energy_above_hull_meV_per_atom": 0, "magnetic_order": "none"}, "notes_on_the_results": {"notes": ["As cut, the slab has an electric field inside, from a polar cut or from charge that passes between its sides, and it wasn't relaxed. Another termination of this face needn't have one. Such a field tilts a slab's levels, and makes its energy depend on its thickness. So its figures are unreliable, and none is given as a value."], "on_the_method": {"known_error": "None applies, since it gives no value."}}, "run_times": {"this_property": ["The learned potential PET-OMat, first guess at the structure, which DFT may not use (23 atoms): 11 s on 4 vCPUs (AMD EPYC).", "The learned potential PET-OMat, screening and relaxations of candidate slabs, 6 runs: from 81 s (at most 128 atoms, 1 face) to 8.8 min (at most 200 atoms, 1 face) on 16 vCPUs (AMD EPYC), summing to 24 min.", "r²SCAN single point, 19 runs: from 16 s (23 atoms, 66 k-points) to 9.3 min (184 atoms, 21 k-points, cell with vacuum) on 16 vCPUs (AMD EPYC), summing to 49 min.", "r²SCAN single point, 2 runs (23 atoms): 15 s (40 k-points) and 18 s (36 k-points) on 4 vCPUs (AMD EPYC).", "r²SCAN single point, 3 runs (23 atoms): from 13 s (54 k-points) to 2.5 min (539 k-points) on 4 vCPUs (Intel Xeon), summing to 3.4 min.", "r²SCAN single point, 4 runs: from 23 s (69 atoms, 9 k-points, cell with vacuum) to 5.7 min (115 atoms, 21 k-points, cell with vacuum) on 16 vCPUs (AMD EPYC), summing to 11 min.", "r²SCAN relaxation in a fixed cell, 2 runs (115 atoms, cell with vacuum): 90 s (3 k-points, 7 steps) and 6.4 min (10 k-points, 5 steps) on 16 vCPUs (AMD EPYC).", "r²SCAN relaxation in a fixed cell (69 atoms, 4 k-points, cell with vacuum, 14 steps): 2.5 min on 4 vCPUs (AMD EPYC 9R45).", "r²SCAN relaxation in a fixed cell, 2 runs (cell with vacuum): 50 s (115 atoms, 4 k-points, 7 steps) and 17 min (184 atoms, 10 k-points, 9 steps) on 16 vCPUs (AMD EPYC).", "HSE06 single point with band energies (23 atoms, 3×3×3 k-mesh, bands at 1 k-point): 53 s on 16 vCPUs (Intel Xeon).", "r²SCAN single point with band energies (23 atoms, 3×3×3 k-mesh, bands at 1 k-point): 11 s on 4 vCPUs (AMD EPYC).", "r²SCAN single point with band energies (115 atoms, 9 k-points, bands at 16 k-points, cell with vacuum): 1.8 min on 16 vCPUs (AMD EPYC).", "HSE06 single point, 2 runs (cell with vacuum): 1.9 min (69 atoms, 4 k-points) and 16 min (115 atoms, 6 k-points) on 16 vCPUs (AMD EPYC).", "Together these used 35 vCPU-hours.", "These runs were for 7 cuts of its faces together."]}}